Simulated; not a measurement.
{"formula": "BaZnGe", "space_group": "P6_3/mmc", "property": "surface energy and work function", "of": {"face": "(1 0 -1 1)", "terminations": ["Ba, with Zn at 0.30 Å beneath it as cut", "Zn, with Ge at 1.19 Å beneath it as cut"]}, "method": {"name": "r²SCAN on a slab", "program": "dft", "known_error": "In our r²SCAN tests, work functions were 0.2 eV too low on average and up to 0.7 (37 faces of 16 crystals), and five elements' mean surface energies within 21% of measurement; compounds' are untested."}, "notes": ["Those differ slightly, which adds to the error of any difference between the runs, and can by itself fail a check.", "The surface stress is rough: in our test on one face of a metal, it went from 0.8 to 1.9 N/m with the mesh and the thickness.", "The cut breaks 15.1 Ba–Zn (3.54 Å), 10.8 Ba–Ge (3.54 Å) and 4.3 Zn–Ge (2.55 Å) bonds per nm², for the two new faces together.", "The slab's two sides differ, so its energy and stress are their means, and any pair of numbers is in the order of the terminations.", "The slab is bare and stoichiometric. A learned potential (PET-OMat) chose its cut and starting positions, from which r²SCAN relaxed it, with its middle held. A reconstruction may have been missed, and no other thickness was tried."], "structure": {"cell": {"a": 4.424, "c": 9.782}, "sites": [["Ba", "2a", 0, 0, 0], ["Zn", "2c", "1/3", "2/3", 0.25], ["Ge", "2d", "1/3", "2/3", 0.75]], "relaxed_in": "r²SCAN", "starting_structure": "a measured one from the Crystallography Open Database", "slab": {"atoms": 24, "thickness_A": 14.3, "surface_cell": {"a": 4.42, "b": 10.74, "gamma": 78.1}}}, "values": {"mean_surface_energy_J_per_m2": 0.8, "work_function_eV": [2.1, 3.44], "mean_tensile_surface_stress_averaged_over_directions_N_per_m": 0.3, "outer_atoms_move_out_from_slab_middle_A": [{"Ba": -0.16}, {"Zn": -0.36}]}, "ground_state": {"method": "r²SCAN", "program": "dft", "energy_above_hull_meV_per_atom": 0, "magnetic_order": "none"}, "notes_on_the_results": {"notes": ["Another cut of this face gives 0.74 J/m²."]}, "run_times": {"this_property": ["The learned potential PET-OMat, first guess at the structure, which DFT may not use (6 atoms): 6 s on 4 vCPUs (AMD EPYC).", "The learned potential PET-OMat, screening and relaxations of candidate slabs, 3 runs (at most 112 atoms): from 18 s (1 face) to 4.3 min (13 faces) on 16 vCPUs (AMD EPYC), summing to 5.1 min.", "r²SCAN relaxation in a fixed cell, 4 runs (cell with vacuum): from 42 s (30 atoms, 27 k-points, 6 steps) to 1.9 min (24 atoms, 36 k-points, 6 steps) on 16 vCPUs (AMD EPYC), summing to 4.9 min.", "r²SCAN single point, 5 runs: from 22 s (12 atoms, 728 k-points) to 2.0 min (24 atoms, 78 k-points, cell with vacuum) on 16 vCPUs (AMD EPYC), summing to 5.3 min.", "r²SCAN single point, 2 runs (6 atoms): 93 s (1,430 k-points) and 99 s (1,482 k-points) on 4 vCPUs (AMD EPYC).", "r²SCAN single point (24 atoms, 104 k-points, cell with vacuum): 71 s on 16 vCPUs (AMD EPYC).", "Together these used 4.6 vCPU-hours.", "These runs were for 4 cuts of its faces together."]}}